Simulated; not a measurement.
{"formula": "Fe2Co5Ir", "space_group": "I4/mmm", "property": "magnetic ground state among collinear orders", "method": {"name": "r²SCAN", "program": "dft", "known_error": "On metals of V to Ni other than oxides and halides in our tests, it told rightly whether a magnet has a net moment or is an antiferromagnet in 82 of 96, made strong magnets' net moments 14% too large on average, and gave moments to 13 of 22 that have no magnetic order. Its competing phases and elements may have used any of our builds. Put on one zero, their energies agreed within 0.13 meV per atom in nine of ten, but about one magnetic run in fifty ended in another state."}, "notes": ["The moments are spins alone, and a site's is that within a sphere whose radius is about 0.4 of its atom's shortest bond.", "A label such as Co1 counts that element's sites, in the structure's order.", "The values with spin–orbit coupling rest on a further run, with no atom moved and the spins started along c. All the others leave it out.", "Moments that are too large can reverse the polarisation's sign, as they do in iron.", "r²SCAN puts the magnetic metals Cr, Fe and Co too low in energy beside many of their compounds, so one that has been made can seem unstable, most of all where that element is among its competing phases.", "In our tests r²SCAN made most magnetic metals' net moments too large, a few by over half. A weak moment can be several times too large, and even a large one may not be real.", "The magnetic orders were compared without spin–orbit coupling, which is strong on Ir, and can change which is lowest."], "caution": "Some of these results are doubtful; see the notes after them.", "structure": {"cell": {"a": 3.978, "c": 11.817}, "sites": [["Fe", "4e", 0, 0, 0.2492], ["Co", "2a", 0, 0, 0], ["Co", "8g", 0, 0.5, 0.1309], ["Ir", "2b", 0, 0, 0.5]], "relaxed_in": "r²SCAN", "starting_structure": "a calculated one from the Alexandria database"}, "values": {"magnetic_order": "ferromagnetic", "kind_of_order_is_decided_in_this_method": true, "net_moment_μB_per_formula_unit": 16.2, "magnetisation_T": 2.02, "site_moments_μB": {"Fe": 3.0, "Co1": 2.08, "Co2": 2.02, "Ir": 0.85}, "spin_polarisation_at_fermi_level_percent": -61, "with_spin_orbit": {"sizes_of_spin_moments_μB": {"Fe": 2.99, "Co": 2.02, "Ir": 0.81}, "net_spin_moment_μB_per_formula_unit": 16.05}, "without_it_on_the_same_k_points": {"sizes_of_spin_moments_μB": {"Fe": 2.99, "Co": 2.02, "Ir": 0.83}, "net_spin_moment_μB_per_formula_unit": 16.08}, "list_of_orders": [{"order": "parallel spins", "energy_meV_per_magnetic_atom": 0}, {"order": "spins opposed in none of the Co2–Fe pairs at 2.44 Å, half of the Co1–Co2 pairs at 2.52 Å and half of the Co1–Fe pairs at 2.94 Å", "energy_meV_per_magnetic_atom": 123}, {"order": "spins opposed in none of the Co2–Fe pairs at 2.44 Å, all of the Co1–Co2 pairs at 2.52 Å and all of the Co1–Fe pairs at 2.94 Å", "energy_meV_per_magnetic_atom": 125}, {"order": "Co opposed to Fe (spins opposed in all of the Co2–Fe pairs at 2.44 Å, none of the Co1–Co2 pairs at 2.52 Å and all of the Co1–Fe pairs at 2.94 Å) (1.3 to 2.1 μB on Co)", "energy_meV_per_magnetic_atom": 503}]}, "ground_state": {"method": "r²SCAN", "program": "dft", "energy_above_hull_meV_per_atom": 22}, "notes_on_the_results": {"notes": ["By their coarse meshes of k-points, the list's energies can be several meV off.", "The polarisation is averaged over about 0.1 eV, and is negative since it favours the minority spin.", "This is the lowest state found from 22 collinear starts. The list's distances and energies, per Fe or Co atom, are from rougher runs with fewer k-points, on the structure relaxed from parallel spins. With the two compared states relaxed and with the full k-points, the best other state lies 116 meV per Fe or Co atom higher. The list leaves out further states, from +263 up."]}}